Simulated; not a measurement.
{"fragment": "AlHI2", "formula": "AlHI2", "face": "γ-TiAl(110)", "about": "Part of a network of reactions for the thermal atomic layer deposition of TiAl on itself. The slab was cut from the crystal at rev-vdW-DF2's lattice (a = 2.808, c = 4.064 Å), and is 8.4 Å thick, with its lowest 57% of atoms held and Al outermost. Its indices are those of the usual four-atom cell, whose a is √2 times that one. In rev-vdW-DF2 it had the lowest surface energy, by only 1 to 3%, of 8 endings of 5 low-index faces that aren't polar, each in its smallest cell, at chemical potentials midway between those of the film's equilibria with its two neighbouring solids. In rev-vdW-DF2's tests of this slab with Cl, CO and an adatom, a finer k-mesh than the energies' moved an energy of adsorption by up to 0.02 eV (1.3%), a wider cell (where the site was the same) by 0.02 eV (1.4%), and more held layers by 0.09 eV (6.0%), where the percentages are of those energies' mean size. The film is taken to be this form of the crystal, though it may grow in another, or be amorphous. The clean slab has no moment in rev-vdW-DF2, but r²SCAN+rVV10 has a magnetic state that is 5 meV an atom lower, which isn't used.", "method": "Plane-wave PAW DFT. rev-vdW-DF2 made the structures and vibrations, from starts that learned potentials proposed, and r²SCAN+rVV10, optB88-vdW and RPBE are single points on those structures. optB88-vdW is close kin to rev-vdW-DF2, so their agreement shows little, and RPBE has no dispersion, so it binds large fragments too weakly. A star marks what is adsorbed. Each fragment is alone in its cell on a clean face, where a film that grows is crowded and rough. Energies are electronic, with no zero-point energy unless they say so. The slab is Al48Ti36, with its lowest 48 atoms held, in a cell of 1.37 nm² by 25 Å, with a dipole correction. Its k-mesh is 2×2 shifted for structures and 3×3 for energies, which are extrapolated from a Gaussian smearing of 0.2 eV. Each energy had a search for lower electronic states. rev-vdW-DF2's also tested for a magnet, and the other methods have spin only where it found one. Free molecules and solids were relaxed in rev-vdW-DF2 too, in cells and meshes of their own, and each method has one cutoff for them and the slab. Atoms count as bonded within 1.22 times the sum of their covalent radii plus 0.1 Å, and hollows of different stacking aren't told apart. Wavenumbers are with the slab held still, so by the reduced mass the stretch of a bond to one of its atoms is too low, by up to about half where that atom is much the lighter.", "search": "The learned potential PET-MAD relaxed 112 starts, which were made by docking it at random sites. It then tried 64 changes to the lowest. Another learned potential relaxed 144 more starts. DFT relaxed 2 of the proposed structures.", "known_errors": ["Against 9 binding energies of H, O and small molecules on Ru, Rh and Ir, derived from measurements, the mean absolute error was 0.33 eV (29% of the mean size) in rev-vdW-DF2, 0.49 (43%) in r²SCAN+rVV10, 0.33 (29%) in optB88-vdW and 0.29 (25%) in RPBE. In rev-vdW-DF2, all of them were too strong. RPBE's error is mostly that of NH₃ and two alkanes, which it binds too weakly or not at all. In rev-vdW-DF2, 7 differences between them of over 0.2 eV (0.61 on average) were 25% off, and 100% had the right sign. So rev-vdW-DF2 missed our pass mark (0.2 eV and 25%, with differences under 50% off and 85% right in sign). Trends between faces are barely tested. No measured case had a halogen, a precursor or a large ligand, or was on Mo or a compound.", "In all 26 whole reactions that were checked against tabulated enthalpies (of metal halides, carbonyls and RuO₄), all four methods put the way from the gaseous precursor to the film too far uphill, by a mean 1.6 to 1.9 eV a molecule (47% to 57% of the mean size). Their spread doesn't show this error, and how it's shared among the steps is unknown.", "A random 75 early fragments were searched again, about three times as hard and from another seed. In rev-vdW-DF2 that found a state over 0.1 eV lower (3% of a mean formation energy) in 6 of them, by at most 0.8 eV. The larger ones among them had had about 50 to 65 starts on PET-MAD, where later ones have 112."], "first_starts_that_became_something_else_on_PET-MAD": {"AlI2* + H*": 33, "AlHI* + I*": 2, "AlI* + H* + I*": 1}, "adsorption_energy_eV": {"reaction": "AlHI2(g) → AlHI2*", "rev-vdW-DF2": -2.28, "r²SCAN+rVV10": -2.49, "optB88-vdW": -2.25, "RPBE": -1.54, "range": "0.95 eV, 44% of their mean size (0.24 eV without RPBE)", "signs": "agree"}, "formation_energy_eV": {"reaction": "Al(solid) + 2 HI(g) → AlHI2* + 0.5 H2(g)", "rev-vdW-DF2": -3.7, "r²SCAN+rVV10": -3.94, "optB88-vdW": -3.88, "RPBE": -2.99, "range": "0.95 eV, 26% of their mean size (0.24 eV without RPBE)", "signs": "agree"}, "desorption": {"about": "Whole, by detailed balance with an ideal gas, assuming that every collision sticks with no barrier, on 15 sites a nm². It may react sooner. The adsorbate's atoms vibrate harmonically on a rigid slab, with imaginary modes and those under 50 cm⁻¹ raised to that, which understates the entropy of what is loosely bound.", "°C": [200, 300, 400], "rev-vdW-DF2_zero_point_change_on_adsorbing_eV": 0.03, "free_energy_of_adsorption_at_10_Pa_eV": {"rev-vdW-DF2": [-0.9, -0.63, -0.36], "r²SCAN+rVV10": [-1.11, -0.84, -0.57], "optB88-vdW": [-0.87, -0.6, -0.32], "RPBE": [-0.17, 0.11, 0.38]}, "log10_rate_constant_per_s": {"rev-vdW-DF2": [-5.9, -1.9, 0.9], "r²SCAN+rVV10": [-8.2, -3.7, -0.6], "optB88-vdW": [-5.6, -1.6, 1.2], "RPBE": [1.9, 4.6, 6.4], "range": [10.1, 8.3, 7.0], "range_without_RPBE": [2.6, 2.1, 1.8]}}, "in_rev-vdW-DF2": {"bonded": "Al to 4 Al and 1 Ti; H to 1 Al; I to 1 Al (×2)", "bonds_to_the_slab_Å": {"Al1–Al(s)": [2.6, 2.85, 2.86, 3.13], "Al1–Ti(s)": [2.68], "H2–Al(s)": [1.76], "I3–Al(s)": [2.92], "I4–Al(s)": [2.9]}, "own_bonds_Å": {"Al1–H2": 1.78, "Al1–I3": 2.67, "Al1–I4": 2.71}, "bader_charge_e": -1.25, "bader_charges_e": {"Al1": 1.04, "H2": -0.87, "I3": -0.71, "I4": -0.71}, "work_function_eV": {"clean": 4.29, "with_it": 4.64}, "d_band_centre_of_the_bonded_atoms_when_clean_eV": 1.13, "largest_move_of_a_slab_atom_Å": 0.19, "wavenumbers_cm-1": "24 33 41 64 75 95 195 256 308 608 1116 1262", "poses_and_their_eV_above_it_on_the_structures_mesh": [["Al to 4 Al and 1 Ti; H to 1 Al; I to 1 Al (×2)", 0.0], ["Al to 2 Al and 2 Ti; H to 1 Ti; I to 1 Al (×2)", 0.1]], "structure_Å": "Al1 0.00 0.00 1.39; H2 -1.34 1.10 1.79; I3 1.86 1.03 3.00; I4 -1.23 -1.88 2.91; Ti(s) 0.20 -0.26 -1.26; Al(s) 2.29 1.15 0.12; Al(s) -1.95 1.20 0.15; Al(s) 2.24 -1.68 -0.01; Al(s) -1.89 -1.69 0.09"}, "run_times": ["a search for a fragment's poses with the learned potential PET-MAD (88 atoms): 429 s on 16 vCPUs (AMD EPYC).", "relaxations with a learned potential, and not DFT (88 atoms): 22 s on one shared H100.", "rev-vdW-DF2 relaxation of a slab, 3 runs (84 to 88 atoms): 24 to 375 s each on 16 vCPUs (AMD EPYC, Intel Xeon).", "rev-vdW-DF2 single point on a slab, with a search for lower electronic states, 3 runs (84 to 88 atoms): 22 to 280 s each on 16 vCPUs (AMD EPYC).", "r²SCAN+rVV10 single point on a slab, with a search for lower electronic states, 2 runs (84 to 88 atoms): 85 to 109 s each on 16 vCPUs (AMD EPYC).", "optB88-vdW single point on a slab, with a search for lower electronic states, 2 runs (84 to 88 atoms): 35 to 86 s each on 16 vCPUs (AMD EPYC).", "RPBE single point on a slab, with a search for lower electronic states, 2 runs (84 to 88 atoms): 26 to 63 s each on 16 vCPUs (AMD EPYC, Intel Xeon).", "rev-vdW-DF2 force constants of an adsorbate by finite differences in the DFT code (88 atoms): 296 s on 16 vCPUs (AMD EPYC)."]}